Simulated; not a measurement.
{"formula": "Li2LaLuPd2Sn2", "space_group": "P-4m2", "property": "relaxed structure and formation energy", "method": {"name": "r²SCAN", "program": "dft", "known_error": "On alloys and other crystals with few anions or none in our tests, it missed measured formation enthalpies by 0.05 eV per atom and volumes by 1.5% on average. Its competing phases and elements may have used any of our builds. Put on one zero, their energies agreed within 0.13 meV per atom in nine of ten, but about one magnetic run in fifty ended in another state."}, "notes": ["A learned potential took the relaxation's first steps, and DFT finished it. No distortion of lower symmetry was looked for, except any that an order of spins or orbitals brings, so the crystal may be unstable against one.", "The values with spin–orbit coupling rest on a further run, with no atom moved. All the others leave it out.", "The hull is built from a list of measured and predicted phases of these elements, in the same method. Most of those were relaxed by a learned potential and then loosely by DFT, which in a few left the potential's cell as it was.", "In our tests the cohesive energies of 22 transition metals missed by 0.4 eV per atom on average, and a compound carries its elements' errors in proportion.", "A label such as Sn1 counts that element's sites, in the structure's order.", "Our list of phases has no other structure of this formula, so none was compared.", "r²SCAN puts grey tin, the reference for Sn, about 0.1 eV per atom too far below white tin, the metal (against the real difference in Mehl et al., arXiv:2010.07168). So a metal's formation energy can be about 0.1 eV too high for each Sn atom, as our fit to measured intermetallics also finds, with a wide scatter. That changes its energy above the hull only where elemental Sn is a competing phase."], "caution": "Some of these results are doubtful; see the notes after them.", "structure": {"cell": {"a": 4.81, "c": 6.811}, "sites": [["Li", "2g", 0, 0.5, 0.2655], ["La", "1a", 0, 0, 0], ["Lu", "1c", 0.5, 0.5, 0.5], ["Pd", "2g", 0, 0.5, 0.728], ["Sn", "1b", 0.5, 0.5, 0], ["Sn", "1d", 0, 0, 0.5]], "relaxed_in": "r²SCAN", "before_relaxation": {"source": "a calculated one from the Open Quantum Materials Database", "space_group": "P-4m2", "cell": {"a": 4.819, "c": 6.829}, "sites": [["Li", "2g", 0, 0.5, 0.2631], ["La", "1a", 0, 0, 0], ["Lu", "1c", 0.5, 0.5, 0.5], ["Pd", "2g", 0, 0.5, 0.7301], ["Sn", "1b", 0.5, 0.5, 0], ["Sn", "1d", 0, 0, 0.5]]}}, "values": {"formation_energy_eV_per_atom": -0.793, "energy_above_hull_meV_per_atom": 24, "cohesive_energy_eV_per_atom": 4.06, "band_gap_eV": 0.0, "states_at_fermi_level_per_eV_per_atom": 0.016, "unenhanced_sommerfeld_coefficient_mJ_per_K2_per_mol_of_atoms": 0.04, "density_g_per_cm3": 8.2, "volume_Å3_per_atom": 19.7, "magnetic_order": "none", "formation_energy_with_spin_orbit_eV_per_atom": -0.792, "band_gap_with_spin_orbit_eV": 0.0, "states_at_fermi_level_with_spin_orbit_per_eV_per_atom": 0.016, "dimensions_of_bonding": 3, "is_polar": false, "nearest_neighbours_Å": {"Lu–Pd": 2.86, "Pd–Sn": 2.86, "Li–Lu": 2.89, "Li–Sn": 2.89, "Li–La": 3.01}, "neighbours": {"Li": "2 Lu at 2.89 Å, 4 Sn (2 at 2.89 and 2 at 3.01 Å), 2 La at 3.01 Å and 5 Pd (1 at 3.15 and 4 at 3.40 Å)", "La": "4 Li at 3.01 Å, 4 Pd at 3.04 Å and 6 Sn (4 at 3.40 and 2 at 3.41 Å)", "Lu": "4 Pd at 2.86 Å, 4 Li at 2.89 Å and 6 Sn (4 at 3.40 and 2 at 3.41 Å)", "Pd": "2 Lu at 2.86 Å, 4 Sn (2 at 2.86 and 2 at 3.04 Å), 2 La at 3.04 Å and 5 Li (1 at 3.15 and 4 at 3.40 Å)", "Sn1": "4 Li at 3.01 Å, 4 Pd at 3.04 Å, 4 La at 3.40 Å and 2 Lu at 3.41 Å", "Sn2": "4 Pd at 2.86 Å, 4 Li at 2.89 Å, 4 Lu at 3.40 Å and 2 La at 3.41 Å"}, "lowest_mixture_of_other_formulas": [{"formula": "LiLuPdSn", "space_group": "F-43m", "share_of_atoms": 0.318, "formation_energy_eV_per_atom": -0.819, "structure_is_from": "Alexandria"}, {"formula": "Li4La3Sn4", "space_group": "Immm", "share_of_atoms": 0.312, "formation_energy_eV_per_atom": -0.769, "structure_is_by_analogy": true}, {"formula": "LiLu2Pd5", "space_group": "I4/mmm", "share_of_atoms": 0.182, "formation_energy_eV_per_atom": -0.868, "structure_is_by_analogy": true}, {"formula": "LaPdSn", "space_group": "P-62m", "share_of_atoms": 0.119, "formation_energy_eV_per_atom": -0.985, "structure_is_from": "the Materials Project"}, {"formula": "Li2PdSn", "space_group": "F-43m", "share_of_atoms": 0.068, "formation_energy_eV_per_atom": -0.588, "structure_is_from": "the Materials Project"}], "energy_above_that_mixture_meV_per_atom": 24}, "notes_on_the_results": {"notes": ["The states at the Fermi level are averaged over about 0.1 eV. The mesh of k-points doesn't resolve so few, so they and the Sommerfeld coefficient are only rough.", "The formation energy is relative to bcc Li, double hcp La, hcp Lu (ferromagnetic in r²SCAN, unlike the real metal; the moments lower that metal by about 25 meV per Lu atom), fcc Pd (ferromagnetic in r²SCAN, unlike the real metal; the moments lower that metal by about 10 meV per Pd atom) and grey Sn.", "No lower state came from starting with parallel spins.", "Any gap is under 0.05 eV, as the valence and conduction bands touch or nearly do.", "With spin–orbit coupling any gap is at most 0.04 eV.", "Its bands, in r²SCAN, touch or overlap only slightly, and that functional can close a real gap."]}, "run_times": {"relaxation_and_ground_state": ["The learned potential PET-MAD, first guess at the structure, which DFT may not use (8 atoms): 11 s on 4 vCPUs (AMD EPYC).", "r²SCAN single point, 5 runs (8 atoms): from 8 s (192 k-points, spin-polarised, light settings) to 35 s (500 k-points) on 4 vCPUs, summing to 1.8 min.", "r²SCAN relaxation (8 atoms, 256 k-points, 5 steps): 13 s on 4 vCPUs (AMD EPYC).", "r²SCAN single point with band energies, 2 runs (8 atoms, 256 k-points): 18 s (bands at 20 k-points) and 45 s (bands at 150 k-points) on 4 vCPUs (Intel Xeon).", "r²SCAN single point with band energies (8 atoms, 256 k-points, bands at 443 k-points): 9 s on 16 vCPUs (AMD EPYC).", "r²SCAN single point with density of states (8 atoms, 108 k-points, 864-point k-mesh for the density of states): 26 s on 4 vCPUs (Intel Xeon).", "r²SCAN+SOC single point with density of states (8 atoms, 108 k-points, 864-point k-mesh for the density of states): 80 s on 16 vCPUs (Intel Xeon).", "r²SCAN+SOC single point with band energies (8 atoms, 108 k-points, bands at 12 k-points): 13 s on 4 vCPUs (AMD EPYC).", "Together these used 39 vCPU-minutes."]}}